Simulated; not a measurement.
{"formula": "Eu2FeH6", "space_group": "Fm-3m", "property": "orbital make-up of the electronic states", "method": {"name": "r²SCAN, with Löwdin's projections of the states", "program": "our DFT code", "known_error": "In our tests on 61 crystals, our DFT code and VASP agreed within 0.05 eV on a centre and 1 point on a share nine times in ten, but another choice of orbitals often changes a share by 10 to 60% of itself, and typically moves a centre by 0.1 eV, or by 0.3 for an early metal's d and 0.7 for a metal's p."}, "notes": ["Our DFT code projects the states on free atoms' orbitals, made orthogonal by Löwdin's method, and our own script averages over energy, so counts and shares are approximate.", "A shell's centre is the mean energy of the middle 80% of its filled states, over all its element's atoms, and its marks are the means around their 10% and 90% points. Its count includes its share of the bonds, so a formally empty shell has one too.", "Energies are from the valence-band top, and states are counted down to −12 eV, or −17 for Eu 5d. A shell may have gaps between its marks, so its centre is a mean and needn't be a level. Weight in a distant band can pull a mark far out, and the centre too.", "The shares of the highest filled and the lowest empty state are means over any states that are degenerate with them. Those within 0.3 eV can differ, since a flatter band nearby can outweigh that state.", "The rest of the states lies in shells that aren't named, such as most elements' outer s, or in no orbital, as between the atoms. Most metals' empty p shells aren't projected on, so their neighbours' counts and shares take in part of that weight.", "The d shell of Eu is wide enough to take in part of the neighbours' states, so its weight in the filled states can be too high.", "These states are calculated without spin–orbit coupling, which would split Eu 4f.", "The remaining notes are on the crystal's structure and ground state.", "r²SCAN can make the volume of a compound of divalent Eu 5% too small.", "r²SCAN puts europium's filled 4f states too high, so the real gap may be much wider than r²SCAN's.", "r²SCAN can choose the wrong magnetic order, or give one to a crystal that really has none."], "values": {"filled_shells": {"Eu 5d": {"electrons_per_atom": 1.4, "centre_eV": -4.74, "lower_mark_eV": -6.8, "upper_mark_eV": -1.6}, "Eu 4f": {"electrons_per_atom": 6.9, "centre_eV": -0.14, "lower_mark_eV": -0.2, "upper_mark_eV": 0.0}, "Fe 3d": {"electrons_per_atom": 7.0, "centre_eV": -2.27, "lower_mark_eV": -5.1, "upper_mark_eV": -1.7}, "H 1s": {"electrons_per_atom": 1.1, "centre_eV": -5.13, "lower_mark_eV": -7.3, "upper_mark_eV": -4.2}}, "shares_within_0.3_eV_of_the_valence_band_top_percent": {"Eu 4f": 98, "Fe 3d": 1, "Eu 5d": 1}, "shares_within_0.3_eV_of_the_conduction_band_bottom_percent": {"Fe 3d": 42, "Eu 5d": 33, "Eu 4f": 19, "H 1s": 4, "the rest": 2}, "shares_of_the_highest_filled_state_percent": {"Eu 4f": 97, "Fe 3d": 3}, "shares_of_the_lowest_empty_state_percent": {"Fe 3d": 45, "Eu 4f": 25, "Eu 5d": 20, "H 1s": 6, "the rest": 3}, "other_spins_edge_below_the_valence_band_top_eV": 1.63, "other_spins_edge_above_the_conduction_band_bottom_eV": 0.24, "top_and_bottom_have_opposite_spins": false}, "structure": {"cell": {"a": 7.264}, "sites": [["Eu", "8c", 0.25, 0.25, 0.25], ["Fe", "4a", 0, 0, 0], ["H", "24e", 0.2225, 0, 0]], "relaxed_in": "r²SCAN", "starting_structure": "a calculated one from the Materials Project"}, "ground_state": {"method": "r²SCAN", "program": "our DFT code", "energy_above_hull_meV_per_atom": 0, "magnetic_order": "ferromagnetic"}, "run_times": {"this_property": ["Our DFT code, r²SCAN single point with density of states (9 atoms, 7×7×7 k-mesh, 13×13×13 k-mesh for the density of states, spin-polarised): 9 s on 16 vCPUs (AMD EPYC)."]}}